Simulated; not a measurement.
{"material": "amorphous Si₆₃Al₃₇ oxynitride with 30% N", "family": "silicate glasses and oxynitrides", "design": {"base": "Si", "second": "Al", "second_percent": 37, "third": null, "third_percent": 0, "fourth": null, "fourth_percent": 0, "nitrogen": 30}, "nominal_atomic_percent": {"Al": 14.35, "N": 18.36, "O": 42.85, "Si": 24.44}, "method": "One cell of this glass, which learned potentials quenched from the melt and DFT then relaxed. One cell's values scatter about the glass's. Springs kept the hot anions from pairing. So fast a quench leaves more disorder than a real glass has, and the composition may really crystallise or unmix. VASP then calculated the cells in r²SCAN+rVV10 at one k-point, without spin. A cell counts as relaxed if no force is over 0.15 eV/Å. A learned potential proposes how the ions follow a strain or a field, and directions in which it slides are pinned. That can leave one cell's modulus a fifth too high. The moduli are Voigt's averages, an upper bound. Neighbours are counted within 1.32 times the cation's usual distance to its three nearest anions, and their means are over the cations. The mean bond length averages each kind of bond's median. The formation energy is from the elements' crystals and molecules, whose runs had their own cutoff and k-meshes, with no correction. The electrons' responses are plain r²SCAN's. The spectrum is of independent electrons on a finer mesh, with the empty bands raised by HSE06's shift. Tauc's line is fitted where α is 30,000 to 200,000 per cm, and no gap is given where it ends well below the cells' lowest transitions. The index is at 633 nm, from ε∞ in a finite field, with that spectrum's dispersion.", "check_against_measurements": {"summary": "Against measurements on dense films and bulk glasses of oxides and oxynitrides, this method's mean error, and its root-mean-square error in a change, were: density 1% low and 5% (45 cases); Young's modulus 18% low and 21% (29 cases); index 1% high and 3% (34 cases); dielectric constant κ 3% low and 37% (76 cases); Tauc gap 13% low and 23% (31 cases, and 1 with no value). Over amorphous materials of all sorts, they were 1% high and 2% for 50 bond lengths, and 1% high and 13% for 53 coordination numbers. No formation energy or thermal conductivity was compared.", "properties": {"density": {"bar": "met", "least_change_taken_as_resolved": "12%"}, "Young's modulus": {"bar": "missed, with an error in a change of 21% (23% among films), against a bar of 11% and 64% for predicting no change", "least_change_taken_as_resolved": "26%"}, "refractive index": {"bar": "missed, with an error in a change of 4.1% among films, against a bar of 3.5% and 19% for predicting no change", "least_change_taken_as_resolved": "7%"}, "dielectric constant κ": {"bar": "missed, with an error in a change of 37% (45% among films), against a bar of 15% and 90% for predicting no change", "least_change_taken_as_resolved": "45%"}, "Tauc gap": {"bar": "missed, with an error in a change of 23%, against a bar of 9% and 39% for predicting no change", "least_change_taken_as_resolved": "26%"}, "mean bond length": {"bar": "missed, with an error in a change of 2.7% among films, against a bar of 2% and 22% for predicting no change", "least_change_taken_as_resolved": "4%"}, "mean coordination number": {"bar": "missed, with an error in a change of 13% (15% among films), against a bar of 10% and 69% for predicting no change", "least_change_taken_as_resolved": "17%"}}}, "atoms_in_the_cell": {"Al": 14, "N": 18, "O": 42, "Si": 24}, "density_g_per_cm3": 2.861, "youngs_modulus_gpa": 145.07, "mean_coordination": 4.158, "mean_bond_length_angstrom": 1.733, "formation_energy_ev_per_atom": -2.388, "static_dielectric_constant": 7.307, "refractive_index": 1.727, "tauc_gap_ev": 5.474, "bulk_modulus_gpa": 91.741, "shear_modulus_gpa": 58.664, "electronic_dielectric_constant": 2.929, "hse06_gap_between_levels_at_gamma_ev": 4.678, "failures": [], "structure_from_the_learned_potential": {"cubic_cell_side_angstrom": 10.546, "positions_angstrom": {"Al": [[3.242, 0.851, 8.352], [6.881, 6.577, 3.901], [0.237, 2.535, 4.237], [0.822, 9.672, 5.717], [9.852, 5.753, 7.798], [4.794, 7.748, 1.87], [6.575, 4.864, 6.397], [6.986, 10.365, 1.988], [8.103, 10.076, 9.992], [8.981, 8.747, 7.234], [1.144, 5.33, 5.789], [10.141, 8.9, 0.861], [5.815, 2.487, 7.37], [9.301, 1.479, 1.761]], "N": [[8.968, 10.374, 1.058], [3.159, 6.784, 2.476], [10.282, 2.948, 1.222], [4.956, 3.881, 6.51], [5.268, 9.534, 2.244], [10.323, 9.145, 4.298], [9.796, 4.054, 3.723], [3.121, 5.381, 5.617], [2.042, 6.466, 10.442], [8.353, 10.147, 8.24], [3.546, 0.106, 9.995], [3.91, 4.114, 3.564], [5.654, 6.331, 6.923], [7.334, 5.064, 4.823], [0.254, 8.757, 7.2], [3.591, 5.555, 8.663], [0.334, 7.65, 2.018], [1.128, 6.075, 7.72]], "O": [[3.23, 2.303, 5.543], [4.969, 1.507, 8.556], [6.499, 8.124, 8.615], [1.346, 3.894, 9.68], [5.287, 2.158, 0.442], [7.725, 2.699, 10.03], [5.121, 6.747, 4.072], [3.575, 9.916, 4.362], [8.804, 7.081, 8.2], [0.943, 3.424, 5.803], [7.078, 3.793, 7.784], [9.683, 1.218, 3.54], [1.307, 1.291, 0.08], [4.135, 1.512, 2.858], [6.824, 1.366, 6.58], [8.516, 8.294, 10.393], [7.614, 8.135, 6.185], [9.745, 5.328, 6.099], [0.988, 5.124, 1.927], [6.436, 10.511, 10.476], [7.437, 1.732, 1.899], [2.866, 8.113, 8.505], [1.701, 2.426, 3.359], [9.371, 4.517, 8.871], [7.182, 6.015, 10.127], [5.117, 8.893, 6.363], [6.541, 4.222, 1.358], [2.078, 2.059, 7.9], [0.833, 6.561, 4.534], [2.573, 10.198, 1.942], [2.394, 8.352, 5.996], [8.981, 0.15, 5.826], [9.053, 2.137, 7.749], [3.205, 10.537, 6.884], [2.722, 3.164, 1.17], [8.908, 6.754, 3.893], [0.953, 0.927, 5.604], [4.588, 7.55, 0.112], [6.635, 6.75, 2.088], [7.732, 9.945, 3.533], [1.038, 9.343, 10.513], [8.891, 5.361, 1.485]], "Si": [[3.112, 2.79, 2.7], [1.275, 2.867, 0.432], [8.399, 3.294, 8.667], [7.688, 7.334, 9.379], [3.942, 10.421, 2.837], [3.696, 9.415, 5.876], [3.459, 7.074, 9.659], [6.74, 2.729, 0.807], [3.757, 5.873, 3.783], [9.108, 10.329, 4.225], [1.815, 2.096, 6.333], [6.224, 7.909, 6.988], [4.232, 5.457, 7.09], [8.981, 5.199, 4.639], [7.345, 5.602, 1.138], [1.607, 7.839, 7.482], [8.243, 0.83, 7.129], [2.128, 10.448, 0.389], [3.823, 3.76, 5.229], [5.071, 0.8, 10.113], [10.433, 7.57, 3.664], [10.091, 4.399, 2.081], [1.936, 5.297, 9.177], [1.653, 6.58, 1.583]]}}, "structure_relaxed_by_dft": {"cubic_cell_side_angstrom": 10.467, "positions_angstrom": {"Al": [[3.162, 0.684, 8.16], [6.876, 6.639, 3.906], [0.22, 2.523, 4.245], [0.694, 9.883, 5.788], [9.797, 5.717, 7.769], [4.786, 7.645, 1.936], [6.561, 4.879, 6.364], [6.91, 10.264, 2.005], [8.034, 9.993, 9.935], [8.96, 8.672, 7.158], [1.185, 5.377, 5.768], [10.029, 8.803, 0.849], [5.809, 2.449, 7.282], [9.174, 1.48, 1.751]], "N": [[8.867, 10.281, 1.092], [3.121, 6.736, 2.478], [10.174, 2.916, 1.195], [4.965, 3.865, 6.462], [5.223, 9.45, 2.241], [10.355, 9.164, 4.261], [9.713, 4.029, 3.719], [3.147, 5.319, 5.544], [2.05, 6.388, 10.392], [8.363, 10.068, 8.199], [3.479, 0.027, 9.837], [3.924, 4.078, 3.503], [5.608, 6.362, 6.833], [7.27, 5.076, 4.767], [0.335, 8.676, 7.095], [3.592, 5.514, 8.601], [0.325, 7.591, 2.003], [1.146, 6.026, 7.685]], "O": [[3.236, 2.27, 5.531], [4.914, 1.335, 8.327], [6.443, 8.112, 8.565], [1.336, 3.838, 9.578], [5.185, 2.132, 0.302], [7.663, 2.636, 9.957], [5.091, 6.784, 3.999], [3.449, 9.707, 4.297], [8.735, 7.046, 8.129], [1.004, 3.566, 5.809], [7.058, 3.776, 7.739], [9.543, 1.248, 3.523], [1.25, 1.245, 0.035], [4.092, 1.465, 2.868], [6.881, 1.386, 6.479], [8.447, 8.206, 10.345], [7.547, 8.136, 6.114], [9.665, 5.339, 6.076], [0.984, 5.06, 1.923], [6.364, 10.406, 10.363], [7.291, 1.7, 1.893], [2.863, 8.09, 8.539], [1.68, 2.443, 3.354], [9.315, 4.517, 8.878], [7.102, 5.95, 10.031], [5.067, 9.036, 6.418], [6.436, 4.18, 1.331], [2.093, 2.013, 7.852], [0.854, 6.536, 4.497], [2.523, 10.107, 1.883], [2.666, 7.846, 6.058], [9.031, 0.086, 5.824], [9.069, 2.147, 7.707], [2.737, 10.253, 6.696], [2.698, 3.089, 1.134], [8.857, 6.786, 3.894], [0.8, 1.185, 5.554], [4.612, 7.452, 0.17], [6.61, 6.731, 2.079], [7.665, 9.809, 3.551], [0.973, 9.226, 10.373], [8.806, 5.317, 1.483]], "Si": [[3.092, 2.763, 2.674], [1.242, 2.815, 0.405], [8.368, 3.282, 8.632], [7.613, 7.28, 9.309], [3.878, 10.297, 2.807], [3.588, 9.172, 5.799], [3.471, 7.012, 9.635], [6.618, 2.686, 0.774], [3.734, 5.84, 3.771], [9.058, 10.247, 4.173], [1.801, 2.227, 6.314], [6.156, 7.944, 6.937], [4.215, 5.455, 7.019], [8.919, 5.201, 4.615], [7.262, 5.554, 1.131], [1.682, 7.746, 7.434], [8.26, 0.831, 7.101], [2.072, 10.325, 0.326], [3.852, 3.721, 5.168], [4.994, 0.731, 9.944], [10.404, 7.577, 3.656], [10.004, 4.354, 2.076], [1.944, 5.245, 9.12], [1.636, 6.523, 1.591]]}}, "run_times": ["melt and quench on the learned potential PET-MAD-S 1.6 (with VASP's single points, to correct its pressure), 6 runs (98 atoms): 5,170 to 7,918 s each on 4 vCPUs (AMD EPYC).", "r²SCAN+rVV10 relaxation in VASP, 6 runs (98 atoms): 201 to 307 s each on 16 vCPUs (AMD EPYC, Intel Xeon).", "r²SCAN response to a field in VASP, 4 runs (98 atoms): 493 to 1,416 s each on 16 vCPUs (AMD EPYC).", "r²SCAN+rVV10 force constants in VASP, 4 runs (98 atoms): 286 to 608 s each on 16 vCPUs (AMD EPYC, Intel Xeon).", "r²SCAN+rVV10 elastic constants in VASP, 6 runs (98 atoms): 432 to 780 s each on 16 vCPUs (AMD EPYC, Intel Xeon).", "HSE06 levels in VASP, 4 runs (98 atoms): 81 to 147 s each on 16 vCPUs (AMD EPYC, Intel Xeon).", "r²SCAN optical spectrum in VASP, 4 runs (98 atoms): 304 to 559 s each on 16 vCPUs (AMD EPYC, Intel Xeon)."]}